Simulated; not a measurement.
{"material": "Au(111) on Si-ended RuSi(111) (caesium chloride structure)", "family": "metal films on silicides and a germanide", "design": {"metal": "Au(111)", "substrate": "RuSi(111):Si"}, "interface": "Au(111) on Si-ended RuSi(111) (caesium chloride structure)", "metal_structure": "fcc", "model": "A clean film on a clean face, at 0 K. It is strained to a common cell with at least six of its atoms to a layer, and never to a smaller one or a multiple of that, even where the two lattices match, so it usually meets the face at many different sites. The work of adhesion is the work to part them, or twice the metal's surface energy if that is less. The contact angle follows from it by the Young–Dupré equation.", "method": "r²SCAN+rVV10 with PAW at 450 eV, in the DFT code. The learned potential PET-MAD searched for the face's reconstruction and the film's placing, and DFT relaxed the lowest that it found, with the ceramic's lower half held and the film's outer layers rigid. There is no dipole correction. The metal's surface energy is for the film's own strain, by r²SCAN+rVV10, with its own PAW datasets and a smooth cutoff centred on 420 eV. The crystal was strained in the plane as the film is, and its planes' spacing was relaxed. A slab of eight such planes, with one cell in the plane and so no room to reconstruct, was relaxed, and counted from that crystal. With no strain that method gives 1.21 J/m², against 1.22 at 450 eV in the DFT code. Each material's crystal, the ceramic's surface energy and an insulator's band edges were calculated once beforehand, and aren't among this design's timed runs. The crystals and edges are from the DFT code, and a surface energy whose method isn't given above is from the DFT code.", "check_against_measurements": {"summary": "No measurement of wetting was found for these crystals, so the values are unchecked. On insulating oxides and halides, the same method's changes were 0.73 J/m² off, against 0.84 for predicting none.", "properties": {}}, "warnings": ["This face's ending names its highest atoms, or an ionic crystal's highest cation, which needn't make up its whole outer plane."], "caution": "Some of these results are doubtful; see the notes after them.", "work_of_adhesion_J_per_m2": 2.5, "work_to_part_J_per_m2": 2.5, "work_to_part_before_sides_relax_J_per_m2": 2.83, "work_to_part_by_PET_MAD_J_per_m2": 1.99, "given_back_as_sides_relax_J_per_m2": {"film": 0.16, "ceramic": 0.17}, "contact_angle_degrees": 39, "metal_surface_energy_J_per_m2": 1.41, "ceramic_surface_energy_mean_of_both_faces_J_per_m2": 2.55, "first_layer_above_highest_ceramic_atom_angstrom": 1.8, "first_layer_to_nearest_ceramic_atom": {"Au–Ru": {"least_angstrom": 2.82, "mean_angstrom": 3.0, "film_atoms": 13, "film_atoms_near_the_least": 11, "near_means_within_angstrom": 0.35}, "Au–Si": {"least_angstrom": 2.32, "mean_angstrom": 2.47, "film_atoms": 13, "film_atoms_near_the_least": 12, "near_means_within_angstrom": 0.35}}, "in_the_top_angstrom_of_a_cell_of_the_bare_face": "1 Si and 1 Ru", "area_angstrom2": 102.5, "film_principal_strains": [0.0409, 0.0409], "angle_as_laid_between_film_shortest_in_plane_bond_and_face_shortest_repeat_degrees": 5.2, "k_mesh": [3, 3, 1], "crystals": ["RuSi is indexed in Pm-3m, with a = 2.908 Å, as DFT relaxed it. It started from the Materials Project's entry mp-381, which PET-MAD relaxed first."], "structure_relaxed_by_PET_MAD": {"cell_angstrom": [[-10.282, 3.562, 0.0], [-8.225, -7.123, 0.0], [0.0, 0.0, 27.207]], "elements": ["Ru", "Ru", "Ru", "Ru", "Ru", "Ru", "Ru", "Si", "Si", "Si", "Si", "Si", "Si", "Si", "Ru", "Ru", "Ru", "Ru", "Ru", "Ru", "Ru", "Si", "Si", "Si", "Si", "Si", "Si", "Si", "Ru", "Ru", "Ru", "Ru", "Ru", "Ru", "Ru", "Si", "Si", "Si", "Si", "Si", "Si", "Si", "Ru", "Ru", "Ru", "Ru", "Ru", "Ru", "Ru", "Si", "Si", "Si", "Si", "Si", "Si", "Si", "Ru", "Ru", "Ru", "Ru", "Ru", "Ru", "Ru", "Si", "Si", "Si", "Si", "Si", "Si", "Si", "Au", "Au", "Au", "Au", "Au", "Au", "Au", "Au", "Au", "Au", "Au", "Au", "Au", "Au", "Au", "Au", "Au", "Au", "Au", "Au", "Au", "Au", "Au", "Au", "Au", "Au", "Au", "Au", "Au", "Au", "Au", "Au", "Au", "Au", "Au", "Au", "Au", "Au", "Au", "Au", "Au", "Au", "Au", "Au", "Au", "Au", "Au", "Au", "Au", "Au", "Au", "Au"], "positions_angstrom": [[-10.282, -1.187, 5.5], [-8.226, 2.374, 5.5], [-6.169, -1.187, 5.5], [-12.338, -4.749, 5.5], [-2.056, -1.187, 5.5], [-8.226, -4.749, 5.5], [-14.395, -1.187, 5.5], [-14.395, -3.562, 6.13], [-12.338, -0.0, 6.13], [-10.282, -3.562, 6.13], [-8.226, -0.0, 6.13], [-6.169, -3.562, 6.13], [-4.113, -0.0, 6.13], [-0.0, -0.0, 6.13], [-12.338, -2.374, 7.111], [-10.282, 1.187, 7.111], [-8.225, -2.374, 7.111], [-6.169, 1.187, 7.111], [-4.113, -2.374, 7.111], [-10.282, -5.936, 7.111], [-16.451, -2.374, 7.111], [-10.282, -1.187, 7.823], [-8.225, 2.374, 7.823], [-6.169, -1.187, 7.823], [-12.338, -4.749, 7.823], [-2.056, -1.187, 7.823], [-8.225, -4.749, 7.823], [-14.394, -1.187, 7.823], [-14.394, -3.562, 8.686], [-12.338, 0.0, 8.686], [-10.282, -3.562, 8.686], [-8.225, -0.0, 8.686], [-6.169, -3.562, 8.686], [-4.113, -0.0, 8.686], [0.0, 0.0, 8.686], [-12.342, -2.369, 9.474], [-10.277, 1.186, 9.468], [-8.231, -2.381, 9.474], [-6.167, 1.192, 9.525], [-4.118, -2.372, 9.527], [-10.282, -5.941, 9.526], [-16.453, -2.375, 9.542], [-10.284, -1.193, 10.283], [-8.186, 2.402, 10.348], [-6.143, -1.17, 10.373], [-12.334, -4.782, 10.371], [-2.09, -1.171, 10.374], [-8.228, -4.794, 10.339], [-14.436, -1.165, 10.342], [-14.422, -3.534, 11.318], [-12.347, 0.012, 11.222], [-10.29, -3.566, 11.224], [-8.22, -0.007, 11.205], [-6.178, -3.591, 11.323], [-4.115, -0.002, 11.133], [-8.192, -7.114, 11.316], [-12.338, -2.354, 11.89], [-10.266, 1.166, 11.875], [-8.249, -2.384, 11.891], [-6.142, 1.207, 12.081], [-4.142, -2.36, 12.088], [-10.28, -5.964, 12.091], [-16.458, -2.367, 12.107], [-10.284, -1.169, 12.83], [-8.266, 2.164, 12.77], [-6.39, -1.161, 12.806], [-12.245, -4.592, 12.797], [-1.946, -1.354, 12.806], [-8.36, -4.649, 12.742], [-14.227, -1.119, 12.746], [-23.909, -0.884, 14.767], [-26.947, -0.336, 14.84], [-19.735, -3.673, 14.751], [-28.672, -2.877, 14.648], [-22.627, -3.536, 13.869], [-21.394, -6.282, 14.689], [-22.18, 1.624, 14.65], [-25.626, -3.142, 14.678], [-24.205, -5.906, 14.773], [-14.932, -1.653, 14.897], [-27.271, -5.673, 14.653], [-17.766, -1.273, 14.893], [-20.836, -1.069, 14.676], [-23.664, 0.93, 17.041], [-16.457, -2.304, 17.162], [-19.48, -2.004, 17.074], [-18.267, -4.781, 17.02], [-22.438, -1.795, 17.032], [-21.247, -4.488, 17.028], [-30.213, -3.694, 16.977], [-25.492, -1.495, 17.068], [-24.175, -4.158, 17.024], [-22.9, -6.95, 17.085], [-27.222, -3.916, 16.973], [-17.694, 0.534, 17.044], [-20.694, 0.714, 16.975], [-13.289, -0.835, 19.34], [-16.294, -0.561, 19.34], [-19.3, -0.287, 19.34], [-18.034, -3.027, 19.34], [-22.305, -0.013, 19.34], [-21.04, -2.753, 19.34], [-19.774, -5.493, 19.34], [-25.31, 0.261, 19.34], [-24.045, -2.479, 19.34], [-22.78, -5.219, 19.34], [-27.05, -2.205, 19.34], [-25.785, -4.945, 19.34], [-28.79, -4.671, 19.34], [-23.887, -0.744, 21.707], [-26.892, -0.47, 21.707], [-19.616, -3.757, 21.707], [-28.632, -2.936, 21.707], [-22.622, -3.483, 21.707], [-21.356, -6.223, 21.707], [-22.147, 1.722, 21.707], [-25.627, -3.21, 21.707], [-24.361, -5.949, 21.707], [-14.871, -1.566, 21.707], [-27.367, -5.675, 21.707], [-17.876, -1.292, 21.707], [-20.882, -1.018, 21.707]]}, "structure_relaxed_by_DFT": {"cell_angstrom": [[-10.282, 3.562, 0.0], [-8.225, -7.123, 0.0], [0.0, 0.0, 27.207]], "elements": ["Ru", "Ru", "Ru", "Ru", "Ru", "Ru", "Ru", "Si", "Si", "Si", "Si", "Si", "Si", "Si", "Ru", "Ru", "Ru", "Ru", "Ru", "Ru", "Ru", "Si", "Si", "Si", "Si", "Si", "Si", "Si", "Ru", "Ru", "Ru", "Ru", "Ru", "Ru", "Ru", "Si", "Si", "Si", "Si", "Si", "Si", "Si", "Ru", "Ru", "Ru", "Ru", "Ru", "Ru", "Ru", "Si", "Si", "Si", "Si", "Si", "Si", "Si", "Ru", "Ru", "Ru", "Ru", "Ru", "Ru", "Ru", "Si", "Si", "Si", "Si", "Si", "Si", "Si", "Au", "Au", "Au", "Au", "Au", "Au", "Au", "Au", "Au", "Au", "Au", "Au", "Au", "Au", "Au", "Au", "Au", "Au", "Au", "Au", "Au", "Au", "Au", "Au", "Au", "Au", "Au", "Au", "Au", "Au", "Au", "Au", "Au", "Au", "Au", "Au", "Au", "Au", "Au", "Au", "Au", "Au", "Au", "Au", "Au", "Au", "Au", "Au", "Au", "Au", "Au", "Au"], "positions_angstrom": [[-10.282, -1.187, 5.5], [-8.226, 2.374, 5.5], [-6.169, -1.187, 5.5], [-12.338, -4.749, 5.5], [-2.056, -1.187, 5.5], [-8.226, -4.749, 5.5], [-14.395, -1.187, 5.5], [-14.395, -3.562, 6.13], [-12.338, -0.0, 6.13], [-10.282, -3.562, 6.13], [-8.226, -0.0, 6.13], [-6.169, -3.562, 6.13], [-4.113, -0.0, 6.13], [-0.0, -0.0, 6.13], [-12.338, -2.374, 7.111], [-10.282, 1.187, 7.111], [-8.225, -2.374, 7.111], [-6.169, 1.187, 7.111], [-4.113, -2.374, 7.111], [-10.282, -5.936, 7.111], [-16.451, -2.374, 7.111], [-10.282, -1.187, 7.823], [-8.225, 2.374, 7.823], [-6.169, -1.187, 7.823], [-12.338, -4.749, 7.823], [-2.056, -1.187, 7.823], [-8.225, -4.749, 7.823], [-14.394, -1.187, 7.823], [-14.394, -3.562, 8.686], [-12.338, 0.0, 8.686], [-10.282, -3.562, 8.686], [-8.225, 0.0, 8.686], [-6.169, -3.562, 8.686], [-4.113, 0.0, 8.686], [0.0, 0.0, 8.686], [-12.344, -2.372, 9.449], [-10.278, 1.193, 9.445], [-8.225, -2.38, 9.449], [-6.165, 1.191, 9.508], [-4.115, -2.37, 9.507], [-10.283, -5.938, 9.508], [-16.452, -2.373, 9.522], [-10.283, -1.19, 10.287], [-8.177, 2.413, 10.357], [-6.137, -1.173, 10.374], [-12.342, -4.782, 10.371], [-2.082, -1.16, 10.371], [-8.221, -4.804, 10.346], [-14.448, -1.164, 10.349], [-14.422, -3.532, 11.246], [-12.342, 0.02, 11.177], [-10.295, -3.567, 11.178], [-8.212, -0.006, 11.17], [-6.175, -3.59, 11.245], [-4.114, 0.002, 11.121], [-8.19, -7.11, 11.243], [-12.338, -2.348, 11.838], [-10.261, 1.172, 11.828], [-8.249, -2.386, 11.838], [-6.138, 1.2, 12.045], [-4.127, -2.349, 12.04], [-10.291, -5.96, 12.048], [-16.456, -2.36, 12.095], [-10.283, -1.171, 12.842], [-8.26, 2.13, 12.775], [-6.412, -1.161, 12.813], [-12.222, -4.561, 12.805], [-1.936, -1.375, 12.81], [-8.409, -4.62, 12.753], [-14.176, -1.084, 12.758], [-23.913, -0.978, 14.737], [-27.032, -0.337, 14.814], [-19.791, -3.656, 14.729], [-28.719, -2.867, 14.612], [-22.625, -3.539, 13.847], [-21.382, -6.407, 14.628], [-22.192, 1.553, 14.615], [-25.734, -3.129, 14.626], [-24.15, -5.894, 14.744], [-14.923, -1.765, 14.848], [-27.227, -5.674, 14.618], [-17.695, -1.245, 14.845], [-20.735, -1.003, 14.615], [-23.655, 0.85, 16.96], [-16.458, -2.315, 17.088], [-19.457, -1.989, 16.989], [-18.331, -4.78, 16.947], [-22.39, -1.839, 16.914], [-21.301, -4.526, 16.912], [-30.221, -3.738, 16.905], [-25.528, -1.506, 16.985], [-24.169, -4.119, 16.909], [-22.887, -7.001, 16.997], [-27.245, -3.918, 16.904], [-17.644, 0.558, 16.964], [-20.668, 0.71, 16.902], [-13.289, -0.846, 19.21], [-16.294, -0.572, 19.21], [-19.3, -0.298, 19.21], [-18.034, -3.038, 19.21], [-22.305, -0.024, 19.21], [-21.04, -2.764, 19.21], [-19.774, -5.504, 19.21], [-25.31, 0.25, 19.21], [-24.045, -2.49, 19.21], [-22.78, -5.23, 19.21], [-27.05, -2.216, 19.21], [-25.785, -4.956, 19.21], [-28.79, -4.682, 19.21], [-23.887, -0.755, 21.577], [-26.892, -0.481, 21.577], [-19.616, -3.768, 21.577], [-28.632, -2.947, 21.577], [-22.621, -3.494, 21.577], [-21.356, -6.234, 21.577], [-22.147, 1.711, 21.577], [-25.627, -3.221, 21.577], [-24.361, -5.96, 21.577], [-14.87, -1.577, 21.577], [-27.367, -5.686, 21.577], [-17.876, -1.303, 21.577], [-20.881, -1.029, 21.577]]}, "notes_on_the_results": {"warnings": ["To fit the cell, the film's area is enlarged by over 5%. The metal's surface energy is that strained film's. The comparison with measurements used unstrained ones, so it doesn't test this one.", "The work to part, the contact angle and any cap on the work of adhesion are the strained film's too. A thick film or a drop would shed the strain, and its values would need a less strained cell."]}, "run_times": ["search of a film's placings with PET-MAD (122 atoms): 80 s on 16 vCPUs (Intel Xeon).", "r²SCAN+rVV10 relaxation of a slab, 5 runs (52 to 122 atoms): 63 to 715 s each on 16 vCPUs (AMD EPYC, Intel Xeon).", "r²SCAN+rVV10 relaxation of a metal's crystal and slab, 2 runs (8 atoms): 27 to 82 s each on 16 vCPUs (Intel Xeon)."]}